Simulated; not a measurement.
{"formula": "MgSe", "space_group": "P6_3mc", "property": "point defect", "of": {"defect": "As on Se's site"}, "method": {"name": "DD-RSH-CAM supercell at one k-point, with the atoms held where r²SCAN+rVV10 left them after a search in PBEsol, and corrected for its size", "program": "VASP 6.6.1, with our DFT code for the band gap and the permittivities, and pydefect 0.10.1 for the correction", "known_error": "Four deep acceptors' levels were 0.4 to 1.2 eV deeper than measured."}, "notes": ["Charges from +3 to −1 were calculated, in a supercell of 48 atoms whose images lie 10.8 Å apart. There, at one mean-value k-point, away from Γ, VASP relaxed 16 defect structures with PBEsol, and then, with r²SCAN+rVV10, the best at each charge that the defect held. A relaxation stops, often at its first step in the second functional, once it is predicted to gain under 4 meV more in the first or 8 meV in the second, and that gain is counted. One that runs out of steps may have up to 50 meV left. The size correction (after Kumagai and Oba) uses a static permittivity of 6.5 to 7.0 by axis.", "The remaining notes are on the crystal's structure and ground state.", "A real form can lie above another if it is made at high pressure or temperature. DFT can also misrank two forms, as r²SCAN puts rutile above anatase, and hcp Co above bcc.", "The gap in r²SCAN+rVV10 is typically 20 to 30% too narrow, by our tests."], "caution": "Some of these results are doubtful; see the notes after them.", "structure": {"cell": {"a": 4.208, "c": 6.791}, "sites": [["Mg", "2b", "1/3", "2/3", 0], ["Se", "2b", "1/3", "2/3", 0.3787]], "relaxed_in": "r²SCAN+rVV10", "starting_structure": "a calculated one from the Materials Project"}, "values": {"host_band_gap_eV": 4.63, "stable_charges": [3, 1, 0, -1], "further_charges_may_be_stable": true, "transition_levels": [{"charges": "+3/+1", "above_valence_band_eV": 1.11, "below_conduction_band_eV": 3.52}, {"charges": "+1/0", "above_valence_band_eV": 1.45, "below_conduction_band_eV": 3.18}, {"charges": "0/-1", "above_valence_band_eV": 2.15, "below_conduction_band_eV": 2.48}]}, "ground_state": {"method": "r²SCAN+rVV10", "program": "our DFT code", "energy_above_hull_meV_per_atom": 19, "magnetic_order": "none"}, "notes_on_the_results": {"notes": ["VASP then ran DD-RSH-CAM on five of the defect's structures and on the perfect cell, with the atoms held. Those are the states that were stable in r²SCAN or might become so, and the hybrid hasn't tested any other charge. The valence-band top is the perfect cell's highest level, moved by r²SCAN's step from its k-point to the true top, and the gap of 4.6 eV is DD-RSH-CAM's by our DFT code. DD-RSH-CAM's share of exact exchange falls from 100% at short range to 24% at long range, which is the inverse of the crystal's electronic permittivity, and is half way between at 0.4 Å.", "As the Fermi level rises through the gap, the defect's charge goes from +3 to +1, then 0, then −1. (+3/+1) lies 1.11 eV above the valence-band top and 3.52 eV below the conduction-band bottom. It takes more than one electron at once, but there the charge +2 lies 0.04 eV higher, so near that a negative U isn't shown. (+1/0) lies 1.45 eV above the valence-band top and 3.18 eV below the conduction-band bottom. (0/−1) lies 2.15 eV above the valence-band top and 2.48 eV below the conduction-band bottom.", "Counting from the valence-band top, the study from r²SCAN+rVV10's energies, in HSE06's gap of 3.7 eV, has (+3/+2) at 0.39 eV; (+2/+1) at 0.48 eV; (+1/0) at 0.72 eV; (0/−1) at 1.56 eV. That puts (+3/+2) 3.29 eV, (+2/+1) 3.20 eV, (+1/0) 2.96 eV and (0/−1) 2.13 eV below HSE06's conduction-band bottom.", "At a charge of −1, it has 4 Mg at 2.50 Å, where Se had 4 Mg at 2.57 Å. At a charge of 0, with one unpaired electron and 71% of the atoms' spin on one As, it has 4 Mg at 2.56 to 2.69 Å, where Se had 4 Mg at 2.57 Å. At a charge of +1, it has 3 Mg at 2.51 to 2.65 Å and 1 Se at 2.54 Å, where Se had 4 Mg at 2.57 Å, and lies 1.1 Å off the site, and 2 Mg atoms have moved 1.2 Å off their sites. At a charge of +3, it has 2 Se at 2.52 to 2.55 Å and 2 Mg at 2.71 to 3.03 Å, where Se had 4 Mg at 2.57 Å, and lies 2.4 Å off the site, and one Mg atom has moved 1.4 Å away from the defect's site.", "At a charge of +3 and +1 at least one starting structure didn't settle, or rearranged the whole cell, and is left out.", "At a charge of +3 it has moved so far that it is really an interstitial beside a vacancy. Only the nearest neighbours are listed, so longer bonds may be left out.", "The remaining notes are on the crystal's structure and ground state.", "The crystal lies 19 meV per atom above another structure of this formula, a measured one (COD 9008673) in space group Fm-3m."]}, "run_times": {"this_property": ["Our DFT code, r²SCAN DFPT permittivity and Born charges with their ground state (4 atoms, 144 k-points, 144-point k-mesh for the field's response in a reduced basis): 90 s on 4 vCPUs (Intel Xeon).", "Our DFT code, RPA@r²SCAN dielectric matrix at one q-point with its ground state (4 atoms, 2×2×2 k-mesh, 935 empty bands, 150 eV screening cutoff): 5 s on 16 vCPUs (AMD EPYC).", "Our DFT code, DD-RSH-CAM single point (4 atoms, 75 k-points): 6 s on 16 vCPUs (AMD EPYC).", "Our DFT code, DD-RSH-CAM's screened stand-in single point with band energies (4 atoms, 75 k-points, bands at 1 k-point): 8 s on 16 vCPUs (AMD EPYC).", "Our DFT code, r²SCAN single point, 2 runs (4 atoms): 3 s (144 k-points) and 4 s (486 k-points) on 4 vCPUs (AMD EPYC).", "Our DFT code, r²SCAN single point with band energies, 3 runs (4 atoms): from 2 s (144 k-points, bands at 3 k-points) to 5 s (144 k-points, bands at 64 k-points) on 4 vCPUs (AMD EPYC), summing to 10 s.", "Our DFT code, HSE06 single point with band energies (4 atoms, 75 k-points, bands at 1 k-point): 11 s on 16 vCPUs (Intel Xeon).", "Our DFT code, r²SCAN DFPT Γ-point phonons, permittivity and Born charges with their ground state (4 atoms, 144 k-points, 144-point k-mesh for the field's response in a reduced basis): 48 s on 4 vCPUs (AMD EPYC).", "pydefect, finite-size charge corrections, 21 runs: 2 to 3 s each on 4 vCPUs, summing to 48 s.", "Its runs, timed or not, include those on the perfect crystal, and the semilocal search for the defect's structures."]}}